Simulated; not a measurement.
{"formula": "SrCaY2Te4", "space_group": "P2/m", "property": "relaxed structure and formation energy", "method": {"name": "r²SCAN+rVV10", "program": "dft"}, "notes": ["A learned potential took the relaxation's first steps, and DFT finished it. No distortion of lower symmetry was looked for, except any that an order of spins or orbitals brings, so the crystal may be unstable against one.", "The values with spin–orbit coupling rest on a further run, with no atom moved. All the others leave it out.", "The hull is built from a list of measured and predicted phases of these elements, in the same method. Most of those were relaxed by a learned potential and then loosely by DFT, which in a few left the potential's cell as it was.", "In our tests the cohesive energies of 22 transition metals missed by 0.4 eV per atom on average, and a compound carries its elements' errors in proportion.", "The states at the Fermi level are averaged over about 0.1 eV.", "A label such as Y1 counts that element's sites, in the structure's order.", "Our list of phases has no other structure of this formula, so none was compared."], "values": {"formation_energy_eV_per_atom": -1.743, "energy_above_hull_meV_per_atom": 38, "cohesive_energy_eV_per_atom": 4.6, "band_gap_eV": 0.0, "states_at_fermi_level_per_eV_per_atom": 0.44, "unenhanced_sommerfeld_coefficient_mJ_per_K2_per_mol_of_atoms": 1.04, "density_g_per_cm3": 5.43, "volume_Å3_per_atom": 31.21, "magnetic_order": "none", "formation_energy_with_spin_orbit_eV_per_atom": -1.734, "band_gap_with_spin_orbit_eV": 0.0, "states_at_fermi_level_with_spin_orbit_per_eV_per_atom": 0.44, "dimensions_of_bonding": 3, "is_polar": false, "nearest_neighbours_Å": {"Y–Te": 3.08, "Ca–Te": 3.17, "Sr–Te": 3.22}, "neighbours": {"Sr": "6 Te at 3.22 Å [SrTe₆ octahedron, angles 87 to 93°]", "Ca": "6 Te at 3.17 Å [CaTe₆ octahedron, angles 87 to 93°]", "Y1": "6 Te at 3.13 Å [YTe₆ octahedron]", "Y2": "6 Te at 3.08 Å [YTe₆ octahedron]", "Te1": "3 Y (1 at 3.08 and 2 at 3.13 Å), 2 Ca at 3.17 Å and 1 Sr at 3.22 Å", "Te2": "3 Y (2 at 3.08 and 1 at 3.13 Å), 1 Ca at 3.17 Å and 2 Sr at 3.22 Å"}, "lowest_mixture_of_other_formulas": [{"formula": "YTe", "space_group": "P6_3/mmc", "share_of_atoms": 0.5, "formation_energy_eV_per_atom": -1.578, "structure_is_by_analogy": true}, {"formula": "CaTe", "space_group": "Fm-3m", "share_of_atoms": 0.25, "formation_energy_eV_per_atom": -1.927, "structure_is_from": "the Materials Project"}, {"formula": "SrTe", "space_group": "Fm-3m", "share_of_atoms": 0.25, "formation_energy_eV_per_atom": -2.04, "structure_is_from": "the Materials Project"}], "energy_above_that_mixture_meV_per_atom": 38}, "structure": {"cell": {"a": 7.656, "b": 4.419, "c": 7.806, "beta": 109.03}, "sites": [["Sr", "1a", 0, 0, 0], ["Ca", "1e", 0.5, 0.5, 0], ["Y", "1f", 0, 0.5, 0.5], ["Y", "1g", 0.5, 0, 0.5], ["Te", "2m", 0.2523, 0, 0.7411], ["Te", "2n", 0.2595, 0.5, 0.2629]], "relaxed_in": "r²SCAN+rVV10", "before_relaxation": {"source": "a calculated one from the Alexandria database", "space_group": "P2/m", "cell": {"a": 7.698, "b": 4.448, "c": 7.884, "beta": 109.06}, "sites": [["Sr", "1a", 0, 0, 0], ["Ca", "1e", 0.5, 0.5, 0], ["Y", "1f", 0, 0.5, 0.5], ["Y", "1g", 0.5, 0, 0.5], ["Te", "2m", 0.2523, 0, 0.7405], ["Te", "2n", 0.2597, 0.5, 0.2636]]}}, "notes_on_the_results": {"notes": ["Through its 6 Te, Sr shares edges with 2 Sr, 4 Ca and 6 Y, and corners with 6 Y. Through its 6 Te, Ca shares edges with 4 Sr, 2 Ca and 6 Y, and corners with 6 Y. Through its 6 Te, Y1 shares edges with 4 Sr, 2 Ca and 6 Y, and corners with 6 Ca. Through its 6 Te, Y2 shares edges with 2 Sr, 4 Ca and 6 Y, and corners with 6 Sr.", "The formation energy is relative to fcc Sr (ferromagnetic in r²SCAN+rVV10, unlike the real metal; the moments lower that metal by about 8 meV per Sr atom), fcc Ca, hcp Y (ferromagnetic in r²SCAN+rVV10, unlike the real metal; the moments lower that metal by about 40 meV per Y atom) and trigonal Te.", "The YTe in the mixture lies 35 meV per atom below a measured form, which is in space group Fm-3m (COD 9008769).", "No lower state came from starting with parallel or opposed spins."], "on_the_method": {"known_error": "On compounds with a large volume per atom in our tests, it missed measured formation enthalpies by 0.06 eV per atom and volumes by 1.7% on average. Its competing phases and elements may have used any of our builds. Put on one zero, their energies agreed within 0.13 meV per atom in nine of ten, but about one magnetic run in fifty ended in another state."}}, "run_times": {"relaxation_and_ground_state": ["The learned potential PET-MAD, first guess at the structure, which DFT may not use (8 atoms): 14 s on 4 vCPUs (AMD EPYC).", "r²SCAN+rVV10 single point, 3 runs (8 atoms): from 12 s (128 k-points, light settings) to 14 s (36 k-points, spin-polarised) on 4 vCPUs (AMD EPYC), summing to 39 s.", "r²SCAN+rVV10 single point, 8 runs: from 8 s (8 atoms, 140 k-points, spin-polarised, light settings) to 15 s (16 atoms, 64 k-points, spin-polarised, light settings) on 16 vCPUs (AMD EPYC), summing to 86 s.", "r²SCAN+rVV10 relaxation, 2 runs (8 atoms): 13 s (144 k-points, 5 steps) and 18 s (384 k-points, 4 steps) on 16 vCPUs (AMD EPYC).", "r²SCAN+rVV10 single point with band energies (8 atoms, 200 k-points, bands at 265 k-points): 14 s on 16 vCPUs (AMD EPYC).", "r²SCAN+rVV10 single point with density of states (8 atoms, 80 k-points, 640-point k-mesh for the density of states): 10 s on 16 vCPUs (AMD EPYC).", "r²SCAN+rVV10+SOC single point with density of states (8 atoms, 80 k-points, 640-point k-mesh for the density of states): 45 s on 16 vCPUs (AMD EPYC).", "Together these used 53 vCPU-minutes."]}}